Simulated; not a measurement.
{"formula": "Ba8As3P2", "space_group": "P2/m", "property": "Bader charges", "method": {"name": "r²SCAN+rVV10, with Bader's analysis of the density", "program": "our DFT code", "known_error": "In our tests on over 100 crystals, our DFT code's and VASP's mean charges of an element differed by 0.01 e in the median, and by about 0.3 e at most, in perchlorates, where our DFT code's match a calculation with all the electrons."}, "notes": ["Sites are numbered by element in the order of the structure's list, and are given only where an element's atoms differ by 0.05 e or more.", "A Bader charge is not an oxidation state: in a salt it's usually smaller, and in an alloy it also counts how the atoms share the space.", "Our own script averages the atoms' charges, and gives any maximum of the density on a bond between two like atoms of a non-metal or metalloid to those atoms.", "The remaining notes are on the crystal's structure and ground state.", "r²SCAN+rVV10 can choose the wrong magnetic order, or give one to a crystal that really has none."], "caution": "The crystal's structure or ground state is in some doubt; see the notes after the results.", "values": {"mean_charges_e": {"Ba": 1.24, "As": -1.88, "P": -1.93}, "charges_of_unlike_sites_e": {"Ba1": 1.2, "Ba2": 1.23, "Ba3": 1.3, "Ba4": 1.21}, "mean_basin_volumes_Å3": {"Ba": 34.4, "As": 48.4, "P": 49.0}, "electrons_outside_the_atoms_per_formula_unit": 0.39}, "structure": {"cell": {"a": 8.811, "b": 5.083, "c": 12.355, "beta": 104.22}, "sites": [["Ba", "2m", 0.1239, 0, 0.3953], ["Ba", "2m", 0.3622, 0, 0.1511], ["Ba", "2n", 0.1036, 0.5, 0.8571], ["Ba", "2n", 0.3607, 0.5, 0.6019], ["As", "1a", 0, 0, 0], ["As", "2n", 0.2715, 0.5, 0.307], ["P", "2m", 0.2348, 0, 0.6904]], "relaxed_in": "r²SCAN+rVV10", "starting_structure": "a calculated one from the Alexandria database"}, "ground_state": {"method": "r²SCAN+rVV10", "program": "our DFT code", "energy_above_hull_meV_per_atom": 95, "magnetic_order": "ferromagnetic", "kind_of_order_is_decided_in_this_method": false}, "notes_on_the_results": {"notes": ["The density has maxima away from the nuclei, whose 0.39 electrons per formula unit belong to no atom.", "The basins leave out 3% of the cell, where the density is under 0.001 electrons per bohr³ or belongs to no atom.", "The remaining notes are on the crystal's structure and ground state.", "The crystal's relaxation moved far from the starting structure.", "The crystal's strongest bonds, judged by their lengths, formed layers before its relaxation, and now form a three-dimensional network.", "The magnetic order is undecided, since a rougher run with opposed spins, which are slight within the atomic spheres, ended near or below parallel spins and wasn't followed up.", "In r²SCAN+rVV10, a gap as narrow as this crystal's is often half the real one, or less."]}, "run_times": {"this_property": ["Our DFT code, r²SCAN+rVV10 single point with Bader charges (13 atoms, 80 k-points, spin-polarised): 42 s on 16 vCPUs (Intel Xeon)."]}}